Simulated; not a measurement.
{"formula": "C16H14Br2CuN2O4", "space_group": "C2/c", "property": "orbital make-up of the electronic states", "method": {"name": "r²SCAN+rVV10, with Löwdin's projections of the states", "program": "our DFT code", "known_error": "In our tests on 61 crystals, our DFT code and VASP agreed within 0.05 eV on a centre and 1 point on a share nine times in ten, but another choice of orbitals often changes a share by 10 to 60% of itself, and typically moves a centre by 0.1 eV, or by 0.3 for an early metal's d and 0.7 for a metal's p."}, "notes": ["Our DFT code projects the states on free atoms' orbitals, made orthogonal by Löwdin's method, and our own script averages over energy, so counts and shares are approximate.", "A shell's centre is the mean energy of the middle 80% of its filled states, over all its element's atoms, and its marks are the means around their 10% and 90% points. Its count includes its share of the bonds, so a formally empty shell has one too.", "Energies are from the valence-band top, and states are counted down to −12 eV. A shell may have gaps between its marks, so its centre is a mean and needn't be a level. Weight in a distant band can pull a mark far out, and the centre too.", "The shares of the highest filled and the lowest empty state are means over any states that are degenerate with them. Those within 0.3 eV can differ, since a flatter band nearby can outweigh that state.", "The rest of the states lies in shells that aren't named, such as most elements' outer s, or in no orbital, as between the atoms. Most metals' empty p shells aren't projected on, so their neighbours' counts and shares take in part of that weight.", "These states are calculated without spin–orbit coupling, which would split Br 4p.", "The remaining notes are on the crystal's structure and ground state.", "Without a U, the gap in r²SCAN+rVV10 of a compound with moments on an open d shell can be several times too narrow.", "r²SCAN+rVV10 can choose the wrong magnetic order, or give one to a crystal that really has none."], "caution": "Some of these results are doubtful; see the notes after them.", "values": {"filled_shells": {"N 2p": {"electrons_per_atom": 3.2, "centre_eV": -5.83, "lower_mark_eV": -9.6, "upper_mark_eV": -1.5}, "H 1s": {"electrons_per_atom": 0.7, "centre_eV": -6.54, "lower_mark_eV": -10.8, "upper_mark_eV": -3.7}, "Cu 3d": {"electrons_per_atom": 9.3, "centre_eV": -2.7, "lower_mark_eV": -5.1, "upper_mark_eV": -1.5}, "C 2p": {"electrons_per_atom": 2.7, "centre_eV": -5.88, "lower_mark_eV": -10.1, "upper_mark_eV": -1.9}, "O 2p": {"electrons_per_atom": 4.4, "centre_eV": -4.59, "lower_mark_eV": -8.7, "upper_mark_eV": -1.2}, "Br 4p": {"electrons_per_atom": 5.0, "centre_eV": -3.34, "lower_mark_eV": -6.3, "upper_mark_eV": -1.9}}, "shares_within_0.3_eV_of_the_valence_band_top_percent": {"C 2p": 50, "O 2p": 24, "Br 4p": 12, "N 2p": 6, "Cu 3d": 6, "the rest": 2}, "shares_within_0.3_eV_of_the_conduction_band_bottom_percent": {"Cu 3d": 50, "O 2p": 18, "C 2p": 11, "N 2p": 10, "H 1s": 2, "the rest": 9}, "shares_of_the_highest_filled_state_percent": {"C 2p": 50, "O 2p": 25, "Br 4p": 12, "Cu 3d": 7, "N 2p": 5, "the rest": 1}, "shares_of_the_lowest_empty_state_percent": {"Cu 3d": 49, "O 2p": 18, "C 2p": 12, "N 2p": 10, "H 1s": 2, "the rest": 9}, "other_spins_edge_below_the_valence_band_top_eV": 0.05, "other_spins_edge_above_the_conduction_band_bottom_eV": 0.87, "top_and_bottom_have_opposite_spins": false}, "structure": {"cell": {"a": 22.742, "b": 3.739, "c": 20.885, "beta": 115.86}, "sites": [["N", "8f", 0.0515, 0.0575, 0.4458], ["H", "8f", 0.0032, 0.1882, 0.6904], ["H", "8f", 0.0516, 0.2119, 0.2158], ["H", "8f", 0.057, 0.0833, 0.6514], ["H", "8f", 0.1377, 0.142, 0.4411], ["H", "8f", 0.1531, 0.4517, 0.6837], ["H", "8f", 0.2419, 0.0439, 0.5324], ["H", "8f", 0.2274, 0.0077, 0.7742], ["Cu", "4a", 0, 0, 0], ["C", "8f", 0.0246, 0.0284, 0.1723], ["C", "8f", 0.1144, 0.0358, 0.4728], ["C", "8f", 0.128, 0.2837, 0.0837], ["C", "8f", 0.1546, 0.1149, 0.0409], ["C", "8f", 0.1727, 0.4192, 0.1506], ["C", "8f", 0.2226, 0.0883, 0.0654], ["C", "8f", 0.2394, 0.3876, 0.1742], ["C", "8f", 0.264, 0.2191, 0.1313], ["O", "8f", 0.0259, 0.2366, 0.3805], ["O", "8f", 0.0656, 0.3197, 0.0638], ["Br", "8f", 0.1444, 0.3518, 0.8343]], "relaxed_in": "r²SCAN+rVV10", "starting_structure": "a measured one from the Crystallography Open Database"}, "ground_state": {"method": "r²SCAN+rVV10", "program": "our DFT code", "energy_above_hull_meV_per_atom": 392, "magnetic_order": "ferromagnetic", "kind_of_order_is_decided_in_this_method": false}, "notes_on_the_results": {"notes": ["What a shell has below the lowest energy that is counted, as in the 2s bands of N, O and F, is left out, so its count can be short. That limit may run through a band here, so the marks and centres of H 1s and C 2p may depend on it.", "The remaining notes are on the crystal's structure and ground state.", "The crystal's relaxation moved far from the starting structure.", "Its volume ends 7% smaller and its cell's a ends 8% shorter than in the measured structure from which it began. The calculation leaves out thermal and zero-point expansion.", "The magnetic order is undecided, since the lowest states are too close to rank with confidence."]}, "run_times": {"this_property": ["Our DFT code, r²SCAN+rVV10 single point with density of states (78 atoms, 7×7×7 k-mesh, 15×15×15 k-mesh for the density of states, spin-polarised): 89 min on 16 vCPUs (Intel Xeon)."]}}